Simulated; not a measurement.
{"formula": "C10H10AuN2O2S8", "space_group": "P2_1/c", "property": "electric field gradients and quadrupole couplings", "method": {"name": "r²SCAN+rVV10", "program": "dft", "known_error": "These runs use's own PAW data, which differ from the ground state's."}, "notes": ["The gradients are for atoms at rest. Vzz is the tensor's principal value of largest size. A coupling is the size of eQVzz/h, for the isotope's tabulated quadrupole moment Q (Stone, IAEA, INDC(NDS)-0833, 2021). A site's number counts its element's sites in the structure's order.", "Spin–orbit coupling is left out, which can move the gradients at and beside Au. In our tests it moved some heavy elements' by next to nothing, and Bi's in Bi₂Se₃ by over half.", "Our tests had no ²H, and no ¹⁴N in a molecule. Where water or a CH₃, NH₃ or NH₄ group turns, a measured coupling is an average, and can be far smaller."], "caution": "Some of these results are doubtful; see the notes after them.", "structure": {"cell": {"a": 14.253, "b": 4.019, "c": 14.482, "beta": 93.65}, "sites": [["N", "4e", 0.2716, 0.1567, 0.1682], ["H", "4e", 0.3039, -0.022, 0.5742], ["H", "4e", 0.3649, 0.0697, 0.9537], ["H", "4e", 0.3751, -0.0166, 0.68], ["H", "4e", 0.4557, 0.0117, 0.1314], ["H", "4e", 0.4655, 0.1609, 0.5517], ["Au", "2a", 0, 0, 0], ["C", "4e", 0.126, 0.5804, 0.6825], ["C", "4e", 0.1849, 0.0823, 0.1252], ["C", "4e", 0.285, 0.0484, 0.2574], ["C", "4e", 0.3415, 0.1372, 0.6251], ["C", "4e", 0.4162, 0.1628, 0.0796], ["O", "4e", 0.3779, 0.5554, 0.5105], ["S", "4e", 0.0114, 0.6816, 0.6533], ["S", "4e", 0.1556, 0.1818, 0.0115], ["S", "4e", 0.1831, 0.6498, 0.79], ["S", "4e", 0.382, 0.0851, 0.3255]], "relaxed_in": "r²SCAN+rVV10", "starting_structure": "a measured one from the Crystallography Open Database"}, "values": {"sites": {"N": {"Vzz_1e21_V_per_m2": -5.76, "asymmetry": 0.25, "isotope": "14N", "quadrupole_coupling_size_MHz": 2.85, "highest_NQR_line_MHz": 2.31}, "H1": {"Vzz_1e21_V_per_m2": 2.51, "asymmetry": 0.06, "isotope": "2H", "quadrupole_coupling_size_MHz": 0.173, "highest_NQR_line_MHz": 0.132}, "H2": {"Vzz_1e21_V_per_m2": 3.75, "asymmetry": 0.14, "isotope": "2H", "quadrupole_coupling_size_MHz": 0.259, "highest_NQR_line_MHz": 0.204}, "H3": {"Vzz_1e21_V_per_m2": 2.51, "asymmetry": 0.09, "isotope": "2H", "quadrupole_coupling_size_MHz": 0.174, "highest_NQR_line_MHz": 0.134}, "H4": {"Vzz_1e21_V_per_m2": 2.54, "asymmetry": 0.07, "isotope": "2H", "quadrupole_coupling_size_MHz": 0.176, "highest_NQR_line_MHz": 0.135}, "H5": {"Vzz_1e21_V_per_m2": 2.56, "asymmetry": 0.1, "isotope": "2H", "quadrupole_coupling_size_MHz": 0.177, "highest_NQR_line_MHz": 0.137}, "Au": {"Vzz_1e21_V_per_m2": 14.6, "asymmetry": 0.61, "Vzz_axis": "at 89° to its shortest bond (to S)", "isotope": "197Au", "quadrupole_coupling_size_MHz": 194, "highest_NQR_line_MHz": 103}, "C1": {"Vzz_1e21_V_per_m2": 1.28, "asymmetry": 0.69}, "C2": {"Vzz_1e21_V_per_m2": -1.38, "asymmetry": 0.55}, "C3": {"Vzz_1e21_V_per_m2": -1.73, "asymmetry": 0.34}, "C4": {"Vzz_1e21_V_per_m2": 4.18, "asymmetry": 0.14}, "C5": {"Vzz_1e21_V_per_m2": 3.46, "asymmetry": 0.44}, "O": {"Vzz_1e21_V_per_m2": -16.5, "asymmetry": 0.96, "isotope": "17O", "quadrupole_coupling_size_MHz": 10.2, "highest_NQR_line_MHz": 2.73}, "S1": {"Vzz_1e21_V_per_m2": 16.4, "asymmetry": 0.82, "isotope": "33S", "quadrupole_coupling_size_MHz": 27.6, "highest_NQR_line_MHz": 15.3}, "S2": {"Vzz_1e21_V_per_m2": 17.1, "asymmetry": 0.89, "isotope": "33S", "quadrupole_coupling_size_MHz": 28.7, "highest_NQR_line_MHz": 16.2}, "S3": {"Vzz_1e21_V_per_m2": 18.6, "asymmetry": 0.73, "isotope": "33S", "quadrupole_coupling_size_MHz": 31.2, "highest_NQR_line_MHz": 17.0}, "S4": {"Vzz_1e21_V_per_m2": -19.0, "asymmetry": 0.94, "isotope": "33S", "quadrupole_coupling_size_MHz": 31.9, "highest_NQR_line_MHz": 18.1}}}, "ground_state": {"method": "r²SCAN+rVV10", "program": "dft", "energy_above_hull_meV_per_atom": 221, "magnetic_order": "none"}, "notes_on_the_results": {"notes": ["By Löwdin's projections in the DFT code, Au's d orbitals hold 9.33 electrons, and dxy + dx²−y² − (dxz + dyz)/2 − dz² is −0.48, with z along the axis of Vzz. These counts move charge from anions to cations, so they compare only between sites with like neighbours, and to about 0.03 electron. A positive imbalance makes Vzz more positive, but uneven p orbitals, which aren't counted, often outweigh it.", "The gradient at Au is less sure than the known error says. Those of linear gold(I) were 11 to 38% too small, and those of square-planar gold(III) up to 1.9 mm/s off, most of all where the measured one is near zero.", "At N, H1, H2, H3, H4, H5, C1, C2, C3, C4, C5, O, S1, S2, S3 and S4, a coarser mesh of k-points may change the gradient by up to a quarter, or by 0.04 × 10²¹ V/m² where it is small.", "Where the asymmetry is near 1, Vzz's sign and axis say little.", "The remaining notes are on the crystal's structure and ground state.", "The ground state's Fermi level lies about 0.3 eV below a gap of about 0.4 eV, with 2 holes between them for every 66 atoms."]}, "run_times": {"this_property": ["r²SCAN+rVV10 single point with electric field gradients (66 atoms, 126 k-points): 33 s on 16 vCPUs (Intel Xeon).", "r²SCAN+rVV10 single point with electric field gradients on a coarser k-mesh as a check (66 atoms, 72 k-points): 79 s on 4 vCPUs (Intel Xeon).", "r²SCAN+rVV10 single point (66 atoms, 108 k-points): 70 s on 16 vCPUs (Intel Xeon).", "Together these used 33 vCPU-minutes."]}}